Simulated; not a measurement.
{"formula": "BaCaAl4O8", "space_group": "Imm2", "property": "effective masses", "method": {"name": "r²SCAN without spin–orbit coupling or phonons, as the bare bands' conductivity masses, averaged over each edge's carriers at 300 K", "program": "The DFT code and BoltzTraP2 26.3.1", "known_error": "We have no test on bands as narrow as its holes', whose masses depend strongly on the functional, and whose real carriers often hop as small polarons, while in our tests the electrons' masses of 12 semiconductors were 8% off HSE06's."}, "notes": ["A carrier's mass is the harmonic mean over directions.", "The distance to the next band is the least at one k-point, among the states within 0.1 eV of the edge.", "Values are capped at 50 mₑ. A heavier mass is only rough, and the interpolation's noise can make it far too light.", "Coordinates of k are in the reciprocal axes of the conventional cell.", "The remaining notes are on the crystal's structure and ground state.", "The gap in r²SCAN is typically 20 to 30% too narrow, by our tests."], "structure": {"cell": {"a": 8.147, "b": 9.03, "c": 5}, "sites": [["Ba", "2a", 0, 0, 0], ["Ca", "2b", 0, 0.5, 0.4321], ["Al", "8e", 0.2047, 0.333, 0.9572], ["O", "4c", 0.2046, 0, 0.5592], ["O", "4d", 0, 0.3304, 0.0639], ["O", "8e", 0.2077, 0.3253, 0.6048]], "relaxed_in": "r²SCAN", "starting_structure": "a calculated one, made by putting other elements into a structure from the Materials Project or the Crystallography Open Database and relaxing it with the learned potential PET-OMat"}, "values": {"electron_mass_mₑ": 0.43, "electron_masses_by_direction_mₑ": {"along b": 0.41, "along c": 0.42, "along a": 0.46}, "electron_density_of_states_mass_mₑ": 0.42, "effective_density_of_conduction_states_at_300_K_per_cm3": 6.9e+18, "conduction_bottom_at": "Γ", "distance_to_the_next_conduction_band_eV": 1.76, "hole_mass_mₑ": 5.7, "hole_masses_by_direction_mₑ": {"along c": 2.1, "along a": 32, "along b": "over 50"}, "hole_density_of_states_mass_mₑ": 12, "effective_density_of_valence_states_at_300_K_per_cm3": 1.1e+21, "valence_top_at": "zone-boundary point k = (0, 0.5, 0.5)", "distance_to_the_next_valence_band_eV": 0.04}, "ground_state": {"method": "r²SCAN", "program": "dft", "energy_above_hull_meV_per_atom": 0, "magnetic_order": "none"}, "notes_on_the_results": {"notes": ["Holes, whose edge lies at the zone-boundary point k = (0, 0.5, 0.5): 2.10 mₑ along c, 31.5 along a and 65 along b, with a harmonic mean of 5.73. Their density-of-states mass, with all bands and valleys, is 12.4 mₑ. At the edge's own wavevector, the next band lies 0.25 eV lower. Among the states within 0.1 eV of the edge, that vertical distance falls to about 0.04 eV."]}, "run_times": {"this_property": ["r²SCAN single point with band energies, 2 runs (14 atoms, 45 k-points): 8 s (bands at 29 k-points) and 11 s (bands at 54 k-points) on 4 vCPUs (AMD EPYC).", "r²SCAN single point with band energies, 4 runs (14 atoms, 45 k-points): from 12 s to 21 s (both of those: bands at 320 k-points) on 16 vCPUs (AMD EPYC), summing to 68 s.", "BoltzTraP2, band interpolation and Boltzmann transport (14 atoms, 5 bands, 572 irreducible k-points): 20 s on 4 vCPUs (AMD EPYC).", "Together these used 21 vCPU-minutes."]}}